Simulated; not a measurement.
{"material": "amorphous SiO₂/largely crystalline HfO₂ with an oxide layer of 75% Ce and 25% Tc", "family": "dipole layers between amorphous silica and largely crystalline hafnia", "design": {"dopant": "Ce", "codopant": "Tc", "share": 25}, "added_cations_1e14_per_cm2": {"Ce": 5.44, "Tc": 1.81}, "method": "Learned potentials made this structure. NEP89 quenched the two films, and PET-MAD relaxed them, and then, with every mass set to 25 u, melted the middle of the stack at 5000 K, held it at 3200 K for 4.5 ps, cooled it to 1400 K in 9 ps and then to 100 K, and relaxed it. r²SCAN at 500 eV (PAW, Γ point, dipole correction) then relaxed it for up to 12 steps, towards 0.12 eV/Å. Atoms tagged 0 stayed where the potentials put them, and those tagged 2 moved as one body. The undoped stacks' and crystalline oxides' values were calculated beforehand in the DFT code, with the same PAW files. A threshold shift is the vacuum step of a blank, which is the same stack with a layer of HfO₂, less this stack's. In trials with Tc alone, no chain of bonds joined the silica to the hafnia in 8 of 11 cells. The shift of such a cell is that of two separate faces with the oxide between them, and not of a bonded gate stack.", "check_against_measurements": "This method missed its check: for six elements, differences between mean shifts were 0.32 V off, where 0.25 was allowed and predicting no change gives 0.44. That supports a large change's direction, and not its size. The other quantities are unchecked. No measured shift was compared for Ce. No measured shift was compared for Tc.", "limits": "There is no silicon channel, gate metal or fixed charge, and the layer was put at the interface by hand. The potentials have no explicit long-range electrostatics. PET-MAD's energies favour large dipoles more than r²SCAN's do, so it probably exaggerates differences between layers. The slab's free faces can set its gap. The melt's height is fixed by an assumed volume for each oxide, which the added thickness mostly repeats.", "note": "This is one small glass. Its step scatters from glass to glass by 0.6 to 1.2 V, depending on the layer, so only the mean of many is a prediction. A state's shares are as the DFT code divides it among the atoms, and another division would give other shares.", "zero_of_the_shifts": "The blank only adds HfO₂ to HfO₂, which should shift nothing, yet its vacuum step lies 0.26 ± 0.05 V from that of the stack with no layer, for an unknown cause. So the zero of these shifts is unsure by about that much, and those from the blank were mostly more negative than the measured ones.", "threshold_shift_of_all_cells_V": {"mean": -0.52, "standard_error": 0.061, "cells": 114, "mean_from_the_stack_with_no_layer": -0.253}, "r2SCAN": {"vacuum_step_hafnia_less_silica_eV": -0.928, "slab_gap_eV": 1.245, "highest_filled_state_shares": {"O": 0.95, "Si": 0.0, "Hf": 0.04, "Ce": 0.01, "Tc": 0.0}, "lowest_empty_state_shares": {"O": 0.04, "Si": 0.0, "Hf": 0.0, "Ce": 0.95, "Tc": 0.0}, "threshold_shift_V": -0.362, "largest_force_left_eV_per_angstrom": 0.09, "dopants": {"Ce": {"effective_coordination_number": 4.05, "oxygen_bond_angstrom": 2.172, "share_of_its_oxygens_on_Si": 0.68, "share_of_its_oxygens_on_Hf": 0.18}, "Tc": {"effective_coordination_number": 3.96, "oxygen_bond_angstrom": 1.714, "share_of_its_oxygens_on_Si": 0.0, "share_of_its_oxygens_on_Hf": 0.25}}, "Si_O_Si_bridges": 40, "oxygens_on_one_Si": 16, "O_O_bonds": 0}, "structure_from_the_learned_potentials": {"cell_angstrom": [10.5, 10.5, 30.0], "elements": "O O O Si O Si Si Si Si O O O Si O O Si O O Si O Si O O Si O Si O Si O Si O O O O O Si O O Si O Si O O O O O O Si O O O O O O O Si O Si Si Si Si O Si O O O O O Si O O O O Hf O Hf Hf O O O O O O O O O Hf Hf O O O Hf O Hf O O O O Hf O Hf O O O Hf O Hf Hf O O O O Hf Hf Hf O Hf Hf O Hf O O O Hf Hf Hf O O O Hf O Hf O O O O O O O O Hf O O O O O O O O O Ce Ce O O Ce O O O O O O Tc O Ce O Ce Tc O O O Ce", "tags": "101001111001011111000011000010001111110101010010000100011110101101010100221221221222211121211122222122112111212212211112111122121221112121111222111111111111111111111111111", "positions_angstrom": [[1.567, 1.915, 9.473], [8.64, 5.703, 7.432], [0.942, 7.771, 10.281], [5.654, 4.928, 6.622], [6.681, 10.021, 8.731], [5.845, 0.873, 9.002], [1.4, 5.119, 16.55], [2.116, 4.288, 13.706], [2.112, 3.455, 9.47], [6.353, 4.644, 8.068], [8.553, 8.902, 7.313], [3.507, 1.373, 14.843], [1.719, 0.686, 8.413], [7.904, 1.539, 12.38], [6.838, 6.019, 11.331], [0.418, 9.339, 10.244], [4.472, 0.481, 9.816], [0.432, 9.897, 11.75], [2.967, 1.622, 5.843], [2.766, 3.223, 5.532], [8.082, 9.222, 8.811], [2.188, 3.916, 7.901], [7.628, 7.964, 9.769], [1.606, 10.224, 12.875], [8.873, 7.211, 5.284], [7.969, 4.474, 8.278], [9.904, 9.843, 5.272], [2.728, 4.519, 6.486], [1.783, 4.175, 15.259], [0.227, 0.651, 5.813], [0.451, 7.987, 6.654], [4.494, 1.259, 5.35], [8.881, 4.361, 12.331], [9.47, 9.7, 9.589], [8.316, 4.452, 9.84], [2.044, 6.99, 9.315], [1.675, 9.877, 9.336], [6.961, 8.336, 12.453], [8.563, 2.838, 5.89], [2.743, 0.499, 11.977], [8.208, 5.837, 5.861], [6.738, 1.766, 10.008], [2.876, 1.287, 7.438], [5.237, 1.322, 12.167], [8.455, 3.114, 7.504], [5.592, 3.574, 5.756], [7.918, 1.093, 17.327], [9.53, 8.482, 6.1], [0.432, 0.506, 7.429], [6.58, 5.996, 5.813], [1.726, 0.815, 5.151], [3.133, 6.411, 10.293], [4.114, 5.325, 6.747], [0.811, 6.047, 8.44], [7.326, 1.817, 5.475], [7.686, 7.457, 11.313], [4.677, 9.273, 11.874], [4.241, 0.259, 11.447], [5.425, 8.397, 13.034], [1.43, 6.865, 7.188], [6.586, 1.984, 11.613], [1.761, 5.754, 6.037], [7.655, 4.605, 11.328], [0.962, 4.301, 10.272], [8.563, 4.352, 5.205], [4.674, 6.942, 13.101], [5.712, 1.647, 7.589], [3.507, 3.688, 10.278], [5.797, 2.002, 6.018], [9.199, 7.102, 11.723], [2.737, 7.598, 7.818], [9.898, 2.016, 5.509], [8.237, 3.021, 23.035], [9.71, 10.02, 24.42], [9.406, 9.994, 18.969], [9.712, 3.02, 24.42], [1.873, 8.27, 23.317], [6.624, 8.296, 21.128], [0.506, 4.768, 24.788], [2.986, 6.52, 23.032], [9.245, 6.51, 19.017], [5.707, 6.522, 22.838], [8.565, 1.272, 24.848], [3.314, 4.77, 24.846], [8.235, 6.524, 23.036], [4.965, 5.561, 15.969], [5.943, 3.152, 20.667], [2.68, 8.238, 19.069], [0.505, 8.271, 24.791], [9.685, 1.227, 20.938], [5.706, 10.021, 22.839], [5.655, 10.156, 20.736], [4.629, 1.546, 20.416], [0.103, 6.515, 20.652], [0.46, 3.02, 22.832], [5.754, 1.27, 24.795], [2.988, 3.021, 23.032], [8.566, 8.273, 24.849], [4.46, 3.019, 24.422], [1.554, 10.048, 19.042], [7.123, 1.272, 23.324], [3.313, 1.271, 24.845], [3.92, 9.624, 19.974], [5.744, 2.919, 15.813], [7.125, 4.772, 23.322], [6.396, 3.631, 11.699], [5.653, 6.36, 20.716], [0.187, 9.895, 20.653], [0.457, 10.019, 22.833], [6.941, 4.837, 21.273], [0.458, 6.521, 22.833], [8.566, 4.773, 24.848], [8.001, 8.137, 19.249], [7.121, 8.272, 23.325], [1.875, 4.769, 23.317], [1.701, 1.106, 21.201], [2.854, 4.968, 19.519], [2.907, 1.044, 19.587], [9.758, 4.552, 20.43], [4.457, 10.02, 24.423], [8.64, 10.159, 15.352], [7.403, 3.104, 19.286], [1.62, 4.826, 21.173], [8.997, 4.5, 18.492], [1.874, 1.271, 23.316], [9.711, 6.521, 24.42], [9.446, 8.242, 20.853], [5.755, 4.77, 24.792], [4.484, 4.542, 20.684], [4.458, 6.519, 24.422], [5.709, 3.02, 22.838], [8.262, 1.215, 19.425], [6.647, 6.675, 19.111], [5.328, 8.97, 14.565], [3.313, 8.27, 24.844], [3.894, 6.817, 19.843], [0.505, 1.272, 24.788], [6.988, 1.271, 21.183], [3.828, 0.83, 17.571], [2.131, 2.926, 19.447], [0.407, 2.89, 20.624], [2.985, 10.021, 23.033], [8.234, 10.022, 23.036], [5.753, 8.27, 24.797], [0.835, 0.725, 13.894], [7.464, 4.73, 17.04], [1.792, 9.993, 16.106], [3.448, 8.235, 17.213], [1.472, 6.63, 15.913], [6.801, 10.077, 19.141], [9.871, 0.786, 16.588], [0.239, 5.602, 11.676], [10.467, 4.738, 17.192], [2.001, 5.812, 13.051], [3.108, 7.717, 15.185], [9.865, 2.519, 18.753], [5.008, 3.908, 18.275], [1.506, 2.07, 16.763], [1.448, 6.579, 19.171], [2.21, 8.933, 13.635], [1.538, 8.289, 21.111], [2.688, 0.956, 16.238], [0.911, 3.551, 12.895], [9.756, 2.147, 13.295], [9.487, 2.399, 15.265], [6.801, 9.883, 16.333], [5.781, 4.302, 16.775], [3.622, 3.884, 13.271], [2.629, 4.893, 17.562], [7.613, 8.376, 17.223], [4.246, 5.169, 11.713]]}, "structure_after_r2SCAN": {"cell_angstrom": [10.5, 10.5, 30.0], "elements": "O O O Si O Si Si Si Si O O O Si O O Si O O Si O Si O O Si O Si O Si O Si O O O O O Si O O Si O Si O O O O O O Si O O O O O O O Si O Si Si Si Si O Si O O O O O Si O O O O Hf O Hf Hf O O O O O O O O O Hf Hf O O O Hf O Hf O O O O Hf O Hf O O O Hf O Hf Hf O O O O Hf Hf Hf O Hf Hf O Hf O O O Hf Hf Hf O O O Hf O Hf O O O O O O O O Hf O O O O O O O O O Ce Ce O O Ce O O O O O O Tc O Ce O Ce Tc O O O Ce", "tags": "101001111001011111000011000010001111110101010010000100011110101101010100221221221222211121211122222122112111212212211112111122121221112121111222111111111111111111111111111", "positions_angstrom": [[1.543, 1.908, 9.472], [8.64, 5.703, 7.432], [0.949, 7.782, 10.276], [5.654, 4.928, 6.622], [6.681, 10.021, 8.731], [5.849, 0.875, 8.988], [1.493, 5.054, 16.38], [2.221, 4.184, 13.582], [2.097, 3.444, 9.456], [6.353, 4.644, 8.068], [8.553, 8.902, 7.313], [3.749, 1.191, 14.599], [1.719, 0.686, 8.413], [7.943, 1.501, 12.33], [6.907, 5.991, 11.326], [0.418, 9.342, 10.228], [4.464, 0.501, 9.775], [0.423, 9.934, 11.725], [2.967, 1.622, 5.843], [2.766, 3.223, 5.532], [8.082, 9.222, 8.811], [2.188, 3.916, 7.901], [7.643, 7.934, 9.729], [1.652, 10.166, 12.823], [8.873, 7.211, 5.284], [7.969, 4.474, 8.278], [9.904, 9.843, 5.272], [2.728, 4.519, 6.486], [1.836, 4.074, 15.111], [0.227, 0.651, 5.813], [0.451, 7.987, 6.654], [4.494, 1.259, 5.35], [8.96, 4.332, 12.316], [9.461, 9.702, 9.596], [8.341, 4.426, 9.831], [2.039, 6.997, 9.302], [1.679, 9.871, 9.323], [7.016, 8.342, 12.379], [8.563, 2.838, 5.89], [2.764, 0.468, 11.92], [8.208, 5.837, 5.861], [6.746, 1.774, 9.983], [2.876, 1.287, 7.438], [5.272, 1.292, 12.135], [8.455, 3.114, 7.504], [5.592, 3.574, 5.756], [8.076, 0.986, 17.098], [9.53, 8.482, 6.1], [0.432, 0.506, 7.429], [6.58, 5.996, 5.813], [1.726, 0.815, 5.151], [3.087, 6.361, 10.282], [4.114, 5.325, 6.747], [0.811, 6.047, 8.44], [7.326, 1.817, 5.475], [7.741, 7.43, 11.267], [4.724, 9.259, 11.762], [4.263, 0.256, 11.396], [5.47, 8.39, 12.919], [1.43, 6.865, 7.188], [6.618, 1.965, 11.592], [1.761, 5.754, 6.037], [7.722, 4.575, 11.332], [0.928, 4.294, 10.216], [8.563, 4.352, 5.205], [4.74, 6.931, 12.972], [5.712, 1.647, 7.589], [3.497, 3.656, 10.254], [5.797, 2.002, 6.018], [9.252, 7.086, 11.67], [2.737, 7.598, 7.818], [9.898, 2.016, 5.509], [8.409, 2.899, 22.772], [9.883, 9.898, 24.157], [9.598, 9.924, 18.685], [9.885, 2.898, 24.157], [2.046, 8.148, 23.054], [6.799, 8.167, 20.864], [0.679, 4.646, 24.524], [3.159, 6.398, 22.769], [9.355, 6.363, 18.817], [5.88, 6.4, 22.575], [8.738, 1.149, 24.585], [3.487, 4.648, 24.583], [8.407, 6.401, 22.773], [5.14, 5.635, 15.711], [6.108, 3.025, 20.439], [2.831, 8.112, 18.888], [0.678, 8.149, 24.527], [9.848, 1.108, 20.694], [5.879, 9.898, 22.576], [5.823, 10.03, 20.482], [4.808, 1.423, 20.153], [0.245, 6.386, 20.407], [0.632, 2.897, 22.569], [5.927, 1.148, 24.532], [3.161, 2.898, 22.768], [8.738, 8.15, 24.586], [4.633, 2.897, 24.159], [1.725, 9.942, 18.781], [7.296, 1.149, 23.061], [3.486, 1.149, 24.582], [4.081, 9.513, 19.748], [5.892, 2.99, 15.398], [7.298, 4.649, 23.059], [6.456, 3.612, 11.7], [5.818, 6.242, 20.452], [0.363, 9.794, 20.396], [0.63, 9.897, 22.57], [7.11, 4.722, 20.998], [0.63, 6.399, 22.57], [8.739, 4.651, 24.584], [8.153, 8.012, 18.986], [7.294, 8.15, 23.062], [2.048, 4.646, 23.054], [1.878, 0.995, 20.933], [3.009, 4.85, 19.269], [3.086, 0.929, 19.328], [9.912, 4.411, 20.199], [4.63, 9.898, 24.16], [8.815, 10.118, 15.102], [7.536, 2.977, 19.014], [1.778, 4.699, 20.91], [9.098, 4.368, 18.29], [2.047, 1.148, 23.053], [9.883, 6.399, 24.156], [9.62, 8.153, 20.567], [5.927, 4.647, 24.529], [4.662, 4.397, 20.372], [4.63, 6.397, 24.159], [5.882, 2.897, 22.575], [8.418, 1.095, 19.188], [6.76, 6.587, 18.817], [5.382, 8.965, 14.439], [3.485, 8.148, 24.581], [4.028, 6.689, 19.652], [0.678, 1.149, 24.524], [7.161, 1.14, 20.924], [4.062, 0.747, 17.342], [2.297, 2.807, 19.171], [0.585, 2.769, 20.366], [3.158, 9.898, 22.77], [8.407, 9.899, 22.773], [5.926, 8.148, 24.534], [0.956, 0.662, 13.903], [7.627, 4.675, 16.762], [2.096, 9.801, 15.921], [3.617, 8.062, 17.038], [1.516, 6.559, 15.733], [6.973, 9.946, 18.884], [10.066, 0.653, 16.418], [0.318, 5.593, 11.678], [10.589, 4.64, 17.035], [2.129, 5.732, 12.981], [3.2, 7.594, 15.032], [10.014, 2.391, 18.511], [5.154, 3.86, 17.902], [1.708, 1.905, 16.5], [1.575, 6.467, 18.93], [2.246, 8.817, 13.453], [1.709, 8.182, 20.856], [2.918, 0.806, 15.999], [1.022, 3.488, 12.74], [9.851, 2.075, 13.185], [9.627, 2.335, 15.129], [6.975, 9.799, 16.099], [5.939, 4.312, 16.441], [3.737, 3.815, 13.177], [2.784, 4.856, 17.313], [7.869, 8.293, 16.961], [4.325, 5.14, 11.632]]}, "run_times": ["melt and quench of 2 cells with the learned potential PET-MAD, 64 runs (171 atoms): 2,659 to 7,281 s each on 4 vCPUs (AMD EPYC, Intel Xeon).", "r²SCAN relaxation, 127 runs (171 atoms): 703 to 15,956 s each on 16 vCPUs (AMD EPYC, Intel Xeon).", "HSE06 single point, 4 runs (171 atoms): 905 to 3,491 s each on 16 vCPUs (AMD EPYC, Intel Xeon).", "r²SCAN relaxation, with no result as it passed its time limit: 21,604 s on 16 vCPUs (AMD EPYC)."]}